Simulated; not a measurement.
{"formula": "BeCdGe2As4", "space_group": "I-4", "property": "large polarons", "method": {"name": "r²SCAN, by Fröhlich's model and Feynman's solution of it, from the band masses, the Born charges and the vibrations at Γ", "program": "dft", "known_error": "In our tests on six simple semiconductors and halides, the electrons' coupling lay within 20% of the value that follows from measurements in five (listed by Devreese, arXiv:cond-mat/0004497) and was half of it in CuCl (whose measured phonon we took from memory), and holes, edges of d or f bands and compounds of Pb, Bi or Po weren't tested."}, "notes": ["Spin–orbit coupling is left out. Where an edge is made of the levels of As, other than s levels, it can change that carrier's mass severalfold, and the other values change with the mass.", "Masses are in electron masses, at the polar phonons' energy from each band edge, and α is the Fröhlich coupling. The model leaves out short-range forces, which can trap a carrier whatever its α.", "Here k is in the reciprocal vectors of the cell that is given."], "caution": "Some of these results are doubtful; see the notes after them.", "structure": {"cell": {"a": 5.66, "c": 11.203}, "sites": [["Be", "2a", 0, 0, 0], ["Cd", "2c", 0, 0.5, 0.25], ["Ge", "2b", 0, 0, 0.5], ["Ge", "2d", 0, 0.5, 0.75], ["As", "8g", 0.2254, 0.2497, 0.8849]], "relaxed_in": "r²SCAN", "starting_structure": "a calculated one from the Open Quantum Materials Database"}, "values": {"electron_frohlich_coupling": 0.088, "electron_polaron_binding_meV": 2.8, "electron_polaron_mass_m_e": 0.22, "hole_frohlich_coupling": 0.103, "hole_polaron_binding_meV": 3.2, "hole_polaron_mass_m_e": 0.3, "mean_longitudinal_polar_phonon_meV": 31}, "ground_state": {"method": "r²SCAN", "program": "dft", "energy_above_hull_meV_per_atom": 39, "magnetic_order": "none"}, "notes_on_the_results": {"notes": ["ε∞ is 13.04 and ε₀ is 14.7, and 1/ε∞ − 1/ε₀, as a mean over directions, is 0.00884. The longitudinal polar modes that screen most lie between 14 and 56 meV. One mean stands for them only roughly.", "Electrons, at the zone-boundary point k = (0.5, 0.5, 0): the conductivity mass is 0.22, and α uses ⟨√m⟩² = 0.22. Summed over the polar modes, α is 0.09, and with a mean phonon of 31 meV the length √(ħ/2mω) is 23.6 Å. The polaron is bound by 2.8 meV, and its mass is 0.22. Another valley at Γ, 0.08 eV further from the gap, is left out.", "Holes, at Γ: the conductivity mass is 0.30, and α uses ⟨√m⟩² = 0.29, over 2 bands. Summed over the polar modes, α is 0.10, and with a mean phonon of 32 meV the length √(ħ/2mω) is 20.3 Å. The polaron is bound by 3.2 meV, and its mass is 0.30. With the band's anisotropy, the coupling adds to the polaron's mass, to first order, as α = 0.13 would in a round band. By direction and band, the masses run from about 0.053 to 2.6 or more, so one mass stands for them only roughly.", "Each band within 0.12 eV of an edge is calculated out to 0.4 Å⁻¹ from it, and interpolated smoothly between the calculated directions. The conductivity mass is from the carriers' mean squared speed in those bands, by Boltzmann's weights. Their kT is set to two fifths of the phonons' energy, so that a parabolic band's current would be carried at that energy.", "For the coupling and the range of masses, a band is taken as a parabola in each direction, which understates α and the polaron's mass where it flattens further out. Where it doesn't reach the phonons' energy, the parabola is fitted where it comes nearest to that, and is rough. In the coupling, a split-off band counts by its Boltzmann factor at 300 K, or is left out if it's over 0.04 eV away and flat in some direction. A polaron's mass is the conductivity mass times the factor that Feynman's whole solution gives for the ellipsoid that best fits its band.", "With so narrow a calculated gap, ε∞ and a light band's mass can be far off, and the polarons' values with them.", "The remaining notes are on the crystal's structure and ground state.", "At its size, the gap in r²SCAN is typically 20 to 40% too narrow, by our tests, and can be under half the real one."]}, "run_times": {"this_property": ["r²SCAN DFPT Γ-point phonons, permittivity and Born charges with their ground state (8 atoms, 200 k-points, further k-points of its own for the field's response): 4.0 min on 4 vCPUs (AMD EPYC 9R45).", "r²SCAN single point with band energies, 4 runs (8 atoms, 128 k-points): from 10 s (bands at 3 k-points) to 26 s (bands at 91 k-points) on 4 vCPUs (AMD EPYC), summing to 64 s.", "r²SCAN single point with band energies (8 atoms, 128 k-points, bands at 169 k-points): 39 s on 4 vCPUs (Intel Xeon).", "Together these used 23 vCPU-minutes."]}}